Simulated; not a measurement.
{"formula": "As2Se3", "space_group": "C2/m", "property": "a dopant's or impurity's charge states, levels and formation energy", "of": {"defect": "Mn on As's site", "site": ["As", "4i", 0.2954, 0, 0.8623]}, "series": ["Guests on As's site in As2Se3 (C2/m)", "Mn on As's site in different crystals"], "results": {"r²SCAN+rVV10": {"method": {"name": "r²SCAN+rVV10 supercell at one k-point, searched from several starting structures in PBEsol, corrected for its size, and set against HSE06's band edges", "program": "VASP 6.6.1 for the supercells and the alignment of the band edges, and our DFT code for the host's permittivities, gap in HSE06 and competing phases, with our own scripts for the search, the relaxations and the size correction", "known_error": "As it's run here, against 45 measured levels of 3d metals on a site (19 in Si or Ge), this method was 0.21 eV off on average, or 17% of the gap (101% at worst), and mostly too high, where guessing mid-gap is 24% off. Any that it didn't find in the gap (8) count as at its edge. That missed our pass mark, since it often mistook the change from one guest to another. As it's run here, 30 levels of 3d metals were 0.19 eV from measured ones on average, or 22% of their mean depth, and mostly too high. Any that it didn't find in the gap (1) count as at its edge. For impurities of all sorts it missed our pass mark in Ge, since it lacked over a fifth of the levels and it often mistook the change from one guest to another: 29 levels were 24% of the gap off on average, and mostly too high. The tests of the method as it's run here weren't blind: the calculation, and our rules for which values count, were refined after results on those cases had been seen, though nothing was fitted to them. With earlier builds and no larger supercell, a blind test passed our mark on 28 levels of Ti to Cu, nearly all in tetrahedral semiconductors, whose depths were 0.18 eV from measured ones on average (21% of the mean depth), though both in gaps of over 3.5 eV were 0.8 eV too high. Formation energies were checked only for 8 interstitial 3d metals in Si, and were 0.43 eV (16%) from measured ones on average, and mostly too low.", "formation_energies": "They are VASP's, and aren't shifted to our DFT code's, since no repeat in that code gave one. Only one of the host's elements is set by our DFT code's formation energy of the host. VASP's PAW files here are lighter, and on 247 binary compounds such files' formation energies differed from our DFT code's by 2% on average, but by up to 0.6 eV an ion in oxides."}, "values": {"stable_charges": null, "transition_levels": null, "formation_energy_with_fermi_level_at_valence_band_top_eV": null, "formation_energy_with_fermi_level_in_mid_gap_eV": null}}, "HSE06": {"method": {"name": "HSE06 supercell at one k-point, with the atoms relaxed from where r²SCAN+rVV10 left them after a search in PBEsol, and corrected for its size", "program": "Our DFT code, after the semilocal runs in VASP 6.6.1, with our own scripts for the search, the relaxations and the size correction", "known_error": "As it's run here, against 45 measured levels of 3d metals on a site (19 in Si or Ge), this method was 0.18 eV off on average, or 16% of the gap (101% at worst), where guessing mid-gap is 24% off. Any that it didn't find in the gap (7) count as at its edge. That missed our pass mark, since it often mistook the change from one guest to another. As it's run here, 30 levels of 3d metals were 0.18 eV from measured ones on average, or 21% of their mean depth. Any that it didn't find in the gap (5) count as at its edge. For impurities of all sorts it missed our pass mark in Ge, since it lacked over a fifth of the levels and it often mistook the change from one guest to another: 30 levels were 24% of the gap off on average, and mostly too high. The tests of the method as it's run here weren't blind: the calculation, and our rules for which values count, were refined after results on those cases had been seen, though nothing was fitted to them."}, "values": {"stable_charges": null, "transition_levels": null}}, "DD-RSH-CAM": {"method": {"name": "DD-RSH-CAM supercell at one k-point, with the atoms relaxed from where r²SCAN+rVV10 left them after a search in PBEsol, and also from where the other hybrid did, and corrected for its size", "program": "Our DFT code, after the semilocal runs in VASP 6.6.1, with our own scripts for the search, the relaxations and the size correction", "known_error": "As it's run here, against 42 measured levels of 3d metals on a site (19 in Si or Ge), this method was 0.23 eV off on average, or 19% of the gap (89% at worst), where guessing mid-gap is 24% off. Any that it didn't find in the gap (7) count as at its edge. That missed our pass mark, since it often mistook the change from one guest to another. It gave no value for 3 more. As it's run here, 27 levels of 3d metals were 0.44 eV from measured ones on average, or 51% of their mean depth. We count that as a miss. Any that it didn't find in the gap (7) count as at its edge. It gave no value for 3 more, which may be the harder ones. For impurities of all sorts it missed our pass mark in Ge, since it lacked over a fifth of the levels and it often mistook the change from one guest to another: 30 levels were 23% of the gap off on average, and mostly too high. The tests of the method as it's run here weren't blind: the calculation, and our rules for which values count, were refined after results on those cases had been seen, though nothing was fitted to them."}, "values": {"stable_charges": null, "transition_levels": null}}}, "explaining_quantities": {"about": "These are for the first supercell, and the charges that came out stable, except those whose energy is only an estimate. Each functional relaxes from the last one's structure, and stops once it's predicted to gain under 8 meV more (16 in r²SCAN, after its first step), so distances may be a few hundredths of an Å off its own minimum, or still the last one's. One k-point can split bonds that should be equal, by as much as 6% for a soft centre in a narrow gap, and so a splitting of that size doesn't show a real distortion. A guest's move off its site may be false too. Orbitals are Kohn–Sham ones at the supercell's one k-point, which misses the band edges, and count from that functional's own valence-band top with no correction for the cell's charge, so they aren't transition levels. The nearest atoms needn't all be bonded.", "host_band_edges_on_r²SCAN+rVV10's_structure_with_the_mean_potentials_aligned": {"r²SCAN+rVV10": {"valence_band_top_eV": 0.0, "conduction_band_bottom_eV": 0.74}}, "r²SCAN+rVV10": {"moments_and_shares": "within VASP's atomic spheres", "nearest_atoms_of_the_replaced_atom_Å": {"Se": [2.53, 2.61, 2.61, 2.76, 2.76, 2.83]}, "by_charge": {"+1": {"is_settled": false, "nearest_atoms_Å": {"Se": [2.47, 2.51, 2.53, 2.53, 2.56, 2.56]}, "largest_move_of_a_host_atom_Å": 0.21, "the_cell's_moment_μB": 3, "moment_on_the_guest_μB": 3.3, "highest_filled_orbital": {"percent_on_the_guest": 2}, "lowest_empty_orbital": {"eV": 0.39, "percent_on_the_guest": 39}}, "0": {"is_settled": false, "nearest_atoms_Å": {"Se": [2.49, 2.5, 2.62, 2.66, 2.68, 2.72]}, "the_cell's_moment_μB": 4, "moment_on_the_guest_μB": 3.9, "highest_filled_orbital": {"eV": 0.05, "percent_on_the_guest": 27}, "lowest_empty_orbital": {"eV": 0.38, "percent_on_the_guest": 37}}, "-1": {"is_settled": false, "nearest_atoms_Å": {"Se": [2.63, 2.66, 2.66, 2.71, 2.72, 2.72]}, "guest_off_its_site_Å": 0.09, "largest_move_of_a_host_atom_Å": 0.1, "the_cell's_moment_μB": 5, "moment_on_the_guest_μB": 4.34, "highest_filled_orbital": {"percent_on_the_guest": 33}, "lowest_empty_orbital": {"eV": 1.0, "percent_on_the_guest": 0}}, "-3": {"is_settled": false, "nearest_atoms_Å": {"Se": [2.63, 2.65, 2.66, 2.67, 2.68, 2.7]}, "guest_off_its_site_Å": 0.18, "largest_move_of_a_host_atom_Å": 0.7, "the_cell's_moment_μB": 5, "moment_on_the_guest_μB": 4.3, "lowest_empty_orbital": {"eV": 1.05, "percent_on_the_guest": 1}}}}, "HSE06": {"moments_and_shares": "Hirshfeld's and Voronoi's, in our DFT code", "nearest_atoms_of_the_replaced_atom_Å": {"Se": [2.51, 2.6, 2.6, 2.76, 2.76, 2.83]}, "by_charge": {"+1": {"is_settled": false, "nearest_atoms_Å": {"Se": [2.48, 2.51, 2.55, 2.55, 2.57, 2.57]}, "the_cell's_moment_μB": 3, "moment_on_the_guest_μB": 3.7, "highest_filled_orbital": {"eV": -0.14, "percent_on_the_guest": 1}, "lowest_empty_orbital": {"eV": 0.47, "percent_on_the_guest": 20}}, "0": {"is_settled": false, "nearest_atoms_Å": {"Se": [2.48, 2.51, 2.62, 2.65, 2.7, 2.75]}, "largest_move_of_a_host_atom_Å": 0.23, "the_cell's_moment_μB": 4, "moment_on_the_guest_μB": 4.09, "highest_filled_orbital": {"percent_on_the_guest": 2}, "lowest_empty_orbital": {"eV": 0.55, "percent_on_the_guest": 22}}, "-1": {"is_settled": false, "nearest_atoms_Å": {"Se": [2.65, 2.68, 2.68, 2.71, 2.73, 2.73]}, "guest_off_its_site_Å": 0.11, "largest_move_of_a_host_atom_Å": 0.11, "the_cell's_moment_μB": 5, "moment_on_the_guest_μB": 4.5, "highest_filled_orbital": {"percent_on_the_guest": 4}, "lowest_empty_orbital": {"eV": 1.36, "percent_on_the_guest": 0}}, "-3": {"is_settled": false, "nearest_atoms_Å": {"Se": [2.65, 2.66, 2.67, 2.68, 2.68, 2.69]}, "guest_off_its_site_Å": 0.21, "largest_move_of_a_host_atom_Å": 0.74, "the_cell's_moment_μB": 5, "moment_on_the_guest_μB": 4.47, "highest_filled_orbital": {"eV": 0.14, "percent_on_the_guest": 3}, "lowest_empty_orbital": {"eV": 1.39, "percent_on_the_guest": 1}}}}, "DD-RSH-CAM": {"moments_and_shares": "Hirshfeld's and Voronoi's, in our DFT code", "nearest_atoms_of_the_replaced_atom_Å": {"Se": [2.52, 2.6, 2.6, 2.76, 2.76, 2.82]}, "by_charge": {"-1": {"is_settled": false, "nearest_atoms_Å": {"Se": [2.68, 2.7, 2.7, 2.73, 2.75, 2.75]}, "guest_off_its_site_Å": 0.11, "the_cell's_moment_μB": 5, "moment_on_the_guest_μB": 4.64, "highest_filled_orbital": {"eV": -0.14, "percent_on_the_guest": 1}, "lowest_empty_orbital": {"eV": 1.27, "percent_on_the_guest": 0}}, "-3": {"is_settled": false, "nearest_atoms_Å": {"Se": [2.66, 2.69, 2.69, 2.7, 2.7, 2.71]}, "guest_off_its_site_Å": 0.2, "largest_move_of_a_host_atom_Å": 0.73, "the_cell's_moment_μB": 5, "moment_on_the_guest_μB": 4.61, "highest_filled_orbital": {"percent_on_the_guest": 1}, "lowest_empty_orbital": {"eV": 1.31, "percent_on_the_guest": 0}}}}}, "structure": {"host": {"relaxed_in": "r²SCAN+rVV10", "relaxed_by": "our DFT code", "cell": {"a": 13.681, "b": 3.733, "c": 9.505, "beta": 94.74}, "sites": [["As", "4i", 0.1153, 0, 0.4327], ["As", "4i", 0.2954, 0, 0.8623], ["Se", "4i", 0.131, 0, 0.966], ["Se", "4i", 0.2728, 0, 0.3345], ["Se", "4i", 0.4666, 0, 0.7111]], "starting_structure": "a measured one from the Crystallography Open Database"}, "defect_in_r²SCAN+rVV10": {"supercell_vectors_Å": [[-0.808, 0.0, 9.471], [6.841, -9.333, 0.016], [6.841, 9.333, 0.016]], "the_16_nearest_atoms_from_the_guest_by_charge_Å": {"+1, not settled": [["Se", -2.23, 0.0, 1.07], ["Se", 2.17, 0.0, -1.26], ["Se", 0.83, -1.77, 1.6], ["Se", 0.83, 1.77, 1.6], ["Se", -0.83, 1.77, -1.65], ["Se", -0.83, -1.77, -1.65], ["As", -1.46, -1.86, 2.68], ["As", -1.46, 1.86, 2.68], ["As", 1.34, -1.91, -2.73], ["As", 1.34, 1.91, -2.73], ["As", -0.04, 3.77, 0.1], ["As", -0.04, -3.77, 0.1], ["Se", -2.36, 3.71, 1.11], ["Se", -2.36, -3.71, 1.1], ["As", -2.25, 0.0, -4.01], ["Se", 2.38, -3.73, -1.34]], "0, not settled": [["Se", -2.24, 0.0, 1.09], ["Se", 2.16, -0.01, -1.26], ["Se", 0.84, -1.85, 1.65], ["Se", -0.86, 1.84, -1.72], ["Se", 0.86, 1.88, 1.7], ["Se", -0.87, -1.88, -1.77], ["As", -1.45, -1.85, 2.67], ["As", -1.42, 1.86, 2.69], ["As", 1.33, 1.9, -2.72], ["As", 1.31, -1.92, -2.75], ["As", -0.02, 3.74, 0.14], ["As", -0.06, -3.75, 0.11], ["Se", -2.36, 3.7, 1.1], ["Se", -2.38, -3.71, 1.09], ["As", -2.2, 0.0, -3.99], ["Se", 2.37, 3.72, -1.34]], "-1, not settled": [["Se", -2.36, 0.0, 1.16], ["Se", 0.85, -1.88, 1.67], ["Se", 0.85, 1.89, 1.67], ["Se", 2.33, 0.0, -1.37], ["Se", -0.79, -1.86, -1.82], ["Se", -0.79, 1.87, -1.81], ["As", -1.46, -1.82, 2.64], ["As", -1.46, 1.82, 2.64], ["As", 1.42, -1.88, -2.75], ["As", 1.42, 1.89, -2.75], ["As", 0.0, 3.72, 0.12], ["As", 0.0, -3.72, 0.12], ["Se", -2.35, 3.69, 1.05], ["Se", -2.35, -3.69, 1.05], ["As", -2.13, 0.0, -4.01], ["Se", -0.69, 0.0, 4.58]], "-3, not settled": [["Se", 0.82, 1.87, 1.65], ["Se", -1.11, 1.85, -1.53], ["Se", 0.83, -1.89, 1.67], ["Se", 2.29, 0.0, -1.37], ["Se", -2.36, 0.01, 1.28], ["Se", -0.79, -1.85, -1.8], ["As", -1.49, -1.86, 2.63], ["As", -0.17, 3.56, -0.02], ["As", -1.45, 1.83, 2.77], ["As", 1.38, -1.94, -2.76], ["As", -0.05, -3.78, 0.21], ["As", 1.57, 1.86, -2.92], ["As", -1.99, -0.02, -3.85], ["Se", -2.38, -3.59, 1.08], ["Se", -2.39, 3.71, 1.25], ["Se", 2.34, 3.71, -1.37]]}}}, "notes": {"on all the methods": ["Charges from +4 to −4 were calculated, in a supercell of 50 atoms whose images lie 9.5 Å apart. There, at one mean-value k-point, away from Γ, VASP relaxed 131 defect structures with PBEsol, and then, with r²SCAN+rVV10, the best at each charge that the defect held. A relaxation stops, often at its first step in the second functional, once it is predicted to gain under 4 meV more in the first or 8 meV in the second (16 after its first step), and that gain is counted. One that runs out of steps may have up to 50 meV left. The size correction (after Kumagai and Oba) uses a static permittivity of 13 to 101 by axis. Each of two sites of As had its own search through the charges. The numbers here are for the site As2, on which the defect costs least in PBEsol at a charge of +4.", "The levels on the other site are only for information, and are from r²SCAN+rVV10's energies, counted from HSE06's valence-band top. On As1 it costs 0.43 eV more in mid-gap, and has (0/−1) at 0.35 eV; (−1/−4) at 1.04 eV.", "Only the nearest neighbours are listed, so longer bonds may be left out.", "An element's sites are numbered in the order in which the structure lists them.", "Every value leaves out spin–orbit coupling, which in r²SCAN+rVV10 hardly changes the host's gap.", "The host was relaxed with its symmetry kept. On a coarser k-mesh that both codes took, VASP's gap with the supercell's PAW files differs from our DFT code's in HSE06 by −0.013 eV (−1.2%), and in DD-RSH-CAM by +0.009 eV (+0.9%).", "DD-RSH-CAM's share of exact exchange comes from the electronic permittivity in r²SCAN, and wasn't made self-consistent. Fitted to the screening in the random-phase approximation on r²SCAN's bands, its inverse range is 1.22 Å⁻¹.", "The search can miss a lower structure. In the quickest 59 settled defects of a random sample, twelve further random starting structures at each charge that they held lowered the least energy at some Fermi level by over 0.1 eV in 8, in r²SCAN's first supercell, and by up to 1.3 eV (26% of that gap). This record's search had no such random structures.", "These energies are the first supercell's alone, at one k-point. ", "To scale any error here, 0.1 eV is 9.4% of this crystal's gap in HSE06. The tests and other runs of ours that the methods' notes cite mostly used earlier builds of the programs."], "on r²SCAN+rVV10": ["At a charge of −4, HSE06's search found another spin lower, by up to 2.78 eV. That may not have been run or counted in r²SCAN, so its energy there may be too high, and a level wrong or missing.", "The band edges are HSE06's, by our DFT code, 1.1 eV apart, with the top placed by VASP. Aligned by the mean electrostatic potential, HSE06's valence-band top lies 0.15 eV below r²SCAN+rVV10's, and its conduction-band bottom 0.17 eV above r²SCAN+rVV10's, whose gap is 0.74 eV with the supercell's settings. Unless it is said below, a deep level stays put while those edges move, so its depth changes by that edge's shift.", "The defect's levels aren't settled, since at a charge of −3 and −4 a rearrangement reached the far half of the cell. Started from the same rearrangement, the perfect supercell gains nothing that matters in PBEsol, so the rearrangement is the defect's own, and reaches too far for this cell.", "The study goes on without counting those runs of the defect, so none of the numbers below is settled. As the Fermi level rises through the gap, the defect's charge goes from +1 to 0, then −1, then −3. (+1/0) lies 0.33 eV above the valence-band top and 0.74 eV below the conduction-band bottom. (0/−1) lies 0.44 eV above the valence-band top and 0.63 eV below the conduction-band bottom. (−1/−3) lies 0.92 eV above the valence-band top and 0.15 eV below the conduction-band bottom. It takes more than one electron at once (negative U), and there the charge −2 lies 0.38 eV higher.", "At a charge of +1, with three unpaired electrons and 85% of the atoms' spin on one Mn, it has 6 Se at 2.47 to 2.56 Å, where As had 6 Se at 2.53 to 2.85 Å. At a charge of 0, with four unpaired electrons and 91% of the atoms' spin on one Mn, it has 6 Se at 2.49 to 2.72 Å, where As had 6 Se at 2.53 to 2.85 Å. At a charge of −1, with five unpaired electrons and 95% of the atoms' spin on one Mn, it has 6 Se at 2.63 to 2.72 Å, where As had 6 Se at 2.53 to 2.85 Å. At a charge of −3, with five unpaired electrons and 94% of the atoms' spin on one Mn, it has 6 Se at 2.63 to 2.70 Å, where As had 6 Se at 2.53 to 2.85 Å.", "Formation energy, not settled: −0.04 eV with the Fermi level in mid-gap (−0.27 eV at the valence-band top and −0.86 eV at the conduction-band bottom), under the conditions of growth that favour the defect most, with chemical potentials, counted from the elements at 0 K, of −1.79 eV for Mn and −0.01 eV for As, in equilibrium with solid MnSe₂ (structure by analogy) and solid MnSe from the Materials Project. Where the energy is below zero, the defect would form until it had moved the Fermi level.", "At a charge of −3 the defect can capture a hole from the valence-band top, which frees 0.54 eV. Its luminescence isn't settled, since its levels aren't, so these numbers are only for information. The atoms then move, by 5.9 amu^½ Å in mass-weighted distance, and give 0.07 eV to phonons, so the emission peaks at 0.47 eV. They relax too little within the cell for the phonons' energy to be told from noise, but by a classical estimate the band is 0.14 eV wide at half its height at 300 K. As it came, that energy is 24 meV, for a Huang–Rhys factor of 2.9, which is only for information. The two states' parabolas cross 0.80 eV up, which is the classical barrier to capture without light. Any error in HSE06's gap passes into these energies. This capture is at the level (−2/−3), 0.54 eV above the valence-band top and 0.52 eV below the conduction-band bottom. That isn't among the levels above, since the state at a charge of −2 misses being stable by 0.38 eV where it comes nearest. In that state, with four unpaired electrons and 90% of the atoms' spin on one Mn, it has 6 Se at 2.47 to 2.76 Å, where As had 6 Se at 2.53 to 2.85 Å.", "At a charge of −3 and −4 at least one starting structure didn't settle, or moved atoms too far out for this cell, and is left out. Where Mn has a partly filled d or f shell, its levels are less sure, since r²SCAN misplaces such a shell. At a charge of +4 a state with two unpaired electrons lay lowest in PBEsol, but had some of its charge in a band. So the one that was kept, with no unpaired electrons, may be an excited state, and that charge more stable than it seems. That near the conduction-band bottom, and at so high a charge, (−1/−3) may not lie in the gap at all, given the error of the correction for the cell's size.", "These further numbers aren't settled. Another state at a charge of −3 isn't counted, since a rearrangement reached the far half of the cell. Another state at a charge of −4 isn't counted, since a rearrangement reached the far half of the cell, and some of the charge is in a band. If they are counted, then by r²SCAN+rVV10's own states, at +4, +2, +1, 0, −1, −2, −3 and −4, the uncounted state at a charge of −3 misses being stable by 0.61 eV, and the uncounted state at a charge of −4 misses being stable by 0.79 eV. A carrier in a wide orbital is counted from its band edge there, and moves with it from r²SCAN to HSE06. The energy of so spread an electron depends on the cell. At its one k-point, the perfect crystal's lowest empty level lies 0.26 eV above the conduction-band bottom.", "The chemical potentials rest on energies at 0 K in r²SCAN+rVV10, by our DFT code, of the elements, the host and any competing phases, each relaxed within its symmetry and searched for lower magnetic states in small cells. Those phases were picked from lists of known and predicted crystals by earlier calculations and learned potentials' estimates, so one may have been missed. Unmeasured cells that seem to be only the host with a little of the guest weren't counted.", "By these energies, which may misrank them, this crystal lies at least 14 meV per atom above another form of its formula. Competing phases that are at least four fifths that formula were raised by as much for that part of their atoms, or that difference would count many times over."], "on HSE06": ["The defect's levels aren't settled, since at a charge of −3 and −4 a rearrangement reached the far half of the cell. Started from the same rearrangement, the perfect supercell gains nothing that matters in PBEsol, so the rearrangement is the defect's own, and reaches too far for this cell. The study goes on without counting those runs of the defect, so none of the numbers below is settled.", "Our DFT code then relaxed the perfect cell and twelve of the defect's structures in HSE06, on the same lattice but without dispersion forces. The perfect cell's atoms moved by up to 0.03 Å, which gained 0.09 eV, and the defect's structures were given the same moves beforehand. The valence-band top and the gap of 1.02 eV are HSE06's by our DFT code for the crystal's own cell, whose atoms were relaxed likewise, but on a k-mesh and with its symmetry kept. That narrowed the gap by 0.04 eV.", "At each structure's end our DFT code searched for a lower electronic state, with the net spin free. The atoms were held in that search, so it can miss a state that is lower only once they have moved. At a charge of +4 it found a state 1.86 eV lower, with a net moment of 2.0 μB, which isn't counted, since a carrier is in a band or a wide orbital there, which gains too much by exchange with itself in so small a cell. At a charge of −4 the state that counts is that search's, with four unpaired electrons, and lies 2.78 eV below the state with no net spin from which the search began, which is part of its gain on relaxing.", "As the Fermi level rises through the gap, the defect's charge goes from +1 to 0, then −1, then −3. (+1/0) lies 0.01 eV above the valence-band top and 1.01 eV below the conduction-band bottom. (0/−1) lies 0.15 eV above the valence-band top and 0.87 eV below the conduction-band bottom. (−1/−3) lies 0.95 eV above the valence-band top and 0.08 eV below the conduction-band bottom. It takes more than one electron at once (negative U), and there the charge −2 lies 0.39 eV higher.", "Counting from the valence-band top, the study from r²SCAN+rVV10's energies, in HSE06's gap of 1.06 eV on r²SCAN's structure, has (+1/0) at 0.33 eV; (0/−1) at 0.44 eV; (−1/−3) at 0.92 eV.", "At a charge of +1, with three unpaired electrons and 80% of the atoms' spin on one Mn, it has 6 Se at 2.48 to 2.57 Å, where As had 6 Se at 2.51 to 2.85 Å. At a charge of 0, with four unpaired electrons and 88% of the atoms' spin on one Mn, it has 6 Se at 2.48 to 2.75 Å, where As had 6 Se at 2.51 to 2.85 Å. At a charge of −1, with five unpaired electrons and 90% of the atoms' spin on one Mn, it has 6 Se at 2.65 to 2.73 Å, where As had 6 Se at 2.51 to 2.85 Å. At a charge of −3, with five unpaired electrons and 89% of the atoms' spin on one Mn, it has 6 Se at 2.65 to 2.69 Å, where As had 6 Se at 2.51 to 2.85 Å, and one As atom has moved 0.7 Å towards the defect's site.", "In HSE06 some of the charge is in a band at a charge of +2, so that state is left out.", "The defect's own relaxation in HSE06 gained 0.21 eV at +4, 0.03 eV at +1, 0.03 eV at 0, 0.03 eV at −1, 0.35 eV at −2, 0.07 eV at −3 and 2.89 eV at −4.", "At a charge of −3 the defect can capture a hole from the valence-band top, which frees 0.55 eV. Its luminescence isn't settled, since its levels aren't, so these numbers are only for information. The atoms then move, by 5.4 amu^½ Å in mass-weighted distance, and give 0.22 eV to phonons, so the emission peaks at 0.34 eV. By the forces that set off that motion, the phonons' mean energy is 14 meV, and so the Huang–Rhys factor is 16. That makes the band 0.13 eV wide at half its height in the cold, and 0.25 eV at 300 K. The two states' parabolas cross 0.13 eV up, which is the classical barrier to capture without light. Any error in HSE06's gap passes into these energies. This capture is at the level (−2/−3), 0.55 eV above the valence-band top and 0.47 eV below the conduction-band bottom. That isn't among the levels above, since the state at a charge of −2 misses being stable by 0.39 eV where it comes nearest. In that state, with four unpaired electrons and 81% of the atoms' spin on one Mn, it has 6 Se at 2.65 to 2.71 Å, where As had 6 Se at 2.51 to 2.85 Å.", "At a charge of −3 and −4 at least one starting structure didn't settle, or moved atoms too far out for this cell, and is left out. Where Mn has a partly filled d or f shell, its levels are less sure, since its starting structures and spins come from semilocal functionals, and a hybrid too can misplace such a shell. That near the conduction-band bottom, and at so high a charge, (−1/−3) may not lie in the gap at all, given the error of the correction for the cell's size.", "These further numbers aren't settled. States at a charge of −3 and −4 aren't counted, since a rearrangement reached the far half of the cell before the hybrid's own relaxation. If they are counted, then by HSE06's own states, at +4, +2, +1, 0, −1, −2, −3 and −4, the uncounted state at a charge of −3 misses being stable by 1.08 eV, and the uncounted state at a charge of −4 misses being stable by 1.65 eV."], "on DD-RSH-CAM": ["The defect's levels aren't settled, since at a charge of −3 and −4 a rearrangement reached the far half of the cell. Started from the same rearrangement, the perfect supercell gains nothing that matters in PBEsol, so the rearrangement is the defect's own, and reaches too far for this cell. The study goes on without counting those runs of the defect, so none of the numbers below is settled.", "Our DFT code then relaxed the perfect cell and 14 of the defect's structures in DD-RSH-CAM, on the same lattice but without dispersion forces. The perfect cell's atoms moved by up to 0.02 Å, which gained 0.05 eV, and the defect's structures were given the same moves beforehand. The valence-band top and the gap of 0.94 eV are DD-RSH-CAM's by our DFT code for the crystal's own cell, whose atoms were relaxed likewise, but on a k-mesh and with its symmetry kept. That narrowed the gap by 0.02 eV. DD-RSH-CAM's share of exact exchange falls from 100% at short range to 6% at long range, which is the inverse of the crystal's electronic permittivity, and is half way between at 0.4 Å.", "At each structure's end our DFT code searched for a lower electronic state, with the net spin free. The atoms were held in that search, so it can miss a state that is lower only once they have moved. At a charge of −4 it found a state 3.56 eV lower, with a net moment of 4.0 μB, which isn't counted, since a carrier is in a band or a wide orbital there, which gains too much by exchange with itself in so small a cell.", "At a charge of +1 the defect was also relaxed from the structure and spin that it has in HSE06, which gave no clearly lower state that it holds tightly. At a charge of 0 the defect was also relaxed from the structure and spin that it has in HSE06, which gave no clearly lower state that it holds tightly.", "As the Fermi level rises through the gap, the defect's charge goes from 0 to −1, then −3. (0/−1) isn't settled: at a charge of 0, a further hole may well be held like the one before it, but this method can't show by how much. (−1/−3) lies 0.91 eV above the valence-band top and 0.02 eV below the conduction-band bottom. It takes more than one electron at once (negative U), and there the charge −2 lies 0.37 eV higher. It isn't known whether the defect can turn positive.", "Counting from the valence-band top, the study from r²SCAN+rVV10's energies, in HSE06's gap of 1.1 eV, has (+1/0) at 0.33 eV; (0/−1) at 0.44 eV; (−1/−3) at 0.92 eV. That puts (+1/0) 0.74 eV, (0/−1) 0.63 eV and (−1/−3) 0.15 eV below HSE06's conduction-band bottom.", "At a charge of −1, with five unpaired electrons and 93% of the atoms' spin on one Mn, it has 6 Se at 2.68 to 2.75 Å, where As had 6 Se at 2.52 to 2.84 Å. At a charge of −3, with five unpaired electrons and 92% of the atoms' spin on one Mn, it has 6 Se at 2.66 to 2.71 Å, where As had 6 Se at 2.52 to 2.84 Å, and one As atom has moved 0.7 Å towards the defect's site.", "In DD-RSH-CAM some of the charge is in a band at a charge of +4, +2, +1 and 0, so those are left out.", "The defect's own relaxation in DD-RSH-CAM gained 0.04 eV at −1, 0.59 eV at −2, 0.08 eV at −3 and 0.32 eV at −4.", "At a charge of −3 the defect can capture a hole from the valence-band top, which frees 0.54 eV. Its luminescence isn't settled, since with the atoms held the charge of −2 didn't stay on the defect, so these numbers are only for information. The atoms then move, by 5.2 amu^½ Å in mass-weighted distance, and give 0.22 eV to phonons, so the emission peaks at 0.32 eV. By the forces that set off that motion, the phonons' mean energy is 14 meV, and so the Huang–Rhys factor is 16. That makes the band 0.13 eV wide at half its height in the cold, and 0.25 eV at 300 K. The two states' parabolas cross 0.12 eV up, which is the classical barrier to capture without light. Any error in DD-RSH-CAM's gap passes into these energies. This capture is at the level (−2/−3), 0.54 eV above the valence-band top and 0.40 eV below the conduction-band bottom. That isn't among the levels above, since the state at a charge of −2 misses being stable by 0.37 eV where it comes nearest. In that state, with four unpaired electrons and 82% of the atoms' spin on one Mn, it has 6 Se at 2.68 to 2.76 Å, where As had 6 Se at 2.52 to 2.84 Å.", "At a charge of −3 and −4 at least one starting structure didn't settle, or moved atoms too far out for this cell, and is left out. Where Mn has a partly filled d or f shell, its levels are less sure, since its starting structures and spins come from semilocal functionals, and a hybrid too can misplace such a shell. That near the conduction-band bottom, and at so high a charge, (−1/−3) may not lie in the gap at all, given the error of the correction for the cell's size.", "These further numbers aren't settled. States at a charge of +1 and 0 aren't counted, since some of the charge is in a band. States at a charge of −3 and −4 aren't counted, since a rearrangement reached the far half of the cell before the hybrid's own relaxation. If they are counted, then by DD-RSH-CAM's own states, at +4, +2, +1, 0, −1, −2, −3 and −4, (0/−1) lies 0.00 eV inside the valence band, (+1/−1) lies 0.02 eV above the valence-band top, the uncounted state at a charge of −3 misses being stable by 0.79 eV and the uncounted state at a charge of −4 misses being stable by 2.67 eV. The energy of so spread a hole depends on the cell. At its one k-point, the perfect crystal's highest filled level lies 0.15 eV below the valence-band top, and the hole gains up to 0.10 eV by exchange with itself."]}, "run_times": ["HSE06 single point, with a search for lower states, in our DFT code, 2 runs (50 atoms): 606 to 628 s each on 8 vCPUs (Intel Xeon).", "HSE06 relaxation, with a search for lower states, in our DFT code, 14 runs (50 atoms): 202 to 4,075 s each on 8 vCPUs (AMD EPYC, Intel Xeon).", "HSE06 band edges of the host in our DFT code, 2 runs (10 atoms): 55 to 75 s each on 16 vCPUs (Intel Xeon).", "HSE06 relaxation of the host's own cell in our DFT code (10 atoms): 69 s on 8 vCPUs (AMD EPYC).", "DD-RSH-CAM single point, with a search for lower states, in our DFT code, 2 runs (50 atoms): 415 to 540 s each on 8 vCPUs (AMD EPYC, Intel Xeon).", "DD-RSH-CAM relaxation, with a search for lower states, in our DFT code, 16 runs (50 atoms): 704 to 14,038 s each on 8 vCPUs (AMD EPYC, Intel Xeon).", "DD-RSH-CAM band edges of the host in our DFT code, 2 runs (10 atoms): 70 to 75 s each on 16 vCPUs (AMD EPYC, Intel Xeon).", "DD-RSH-CAM relaxation of the host's own cell in our DFT code (10 atoms): 66 s on 8 vCPUs (AMD EPYC)."]}